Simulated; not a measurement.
{"formula": "BaSrRu2Si2", "space_group": "P4mm", "property": "plasma frequency and Fermi velocity", "method": {"name": "r²SCAN+rVV10", "program": "The DFT code and BoltzTraP2 26.3.1", "known_error": "In our tests on 28 metals, its plasma frequencies missed the measured ones by 13% in the median and were mostly too high, most of all in the magnets Fe and FeSn, at 1.7 and 2.6 times the measured."}, "notes": ["BoltzTraP2 interpolated the bands from 312 irreducible k-points. The sums over the Fermi surface are at 300 K, without spin–orbit coupling. The plasma frequency is Drude's, unscreened. All electrons are taken to have one mean free path λ, which isn't calculated. Correlations that make electrons heavier are left out.", "These are the figures of the magnetic order that is given, and can change much with that order."], "values": {"plasma_frequency_eV": 1.9, "rms_fermi_velocity_1e5_m_per_s": 3.0, "resistivity_times_mean_free_path_1e-16_ohm_m2": 44.7, "lowest_plasma_frequency_eV": 1.2, "highest_plasma_frequency_eV": 2.16, "resistivity_times_mean_free_path_along_best_axis_1e-16_ohm_m2": 35.5, "resistivity_times_mean_free_path_along_worst_axis_1e-16_ohm_m2": 92.9, "spin_polarisation_of_current_percent": 34}, "structure": {"cell": {"a": 4.258, "c": 8.87}, "sites": [["Ba", "1a", 0, 0, 0], ["Sr", "1b", 0.5, 0.5, 0.4244], ["Ru", "2c", 0.5, 0, 0.6985], ["Si", "1a", 0, 0, 0.5831], ["Si", "1b", 0.5, 0.5, 0.8149]], "relaxed_in": "r²SCAN+rVV10", "starting_structure": "a calculated one from the Open Quantum Materials Database"}, "ground_state": {"method": "r²SCAN+rVV10", "program": "dft", "energy_above_hull_meV_per_atom": null, "magnetic_order": "ferrimagnetic", "kind_of_order_is_decided_in_this_method": false}, "notes_on_the_results": {"notes": ["The plasma frequency is 2.16 eV in the ab plane and 1.20 along c, with a root mean square of 1.90.", "The resistivity times λ is 35.5 × 10⁻¹⁶ Ω m² in the ab plane and 92.9 along c, with a harmonic mean of 44.7.", "The mean plasma frequency is 1.55 eV for the majority spin and 1.09 eV for the minority spin, which add in squares. In these sums the two spins have 0.24 and 0.17 states per eV and atom, with root-mean-square velocities of 3.21 and 2.68 × 10⁵ m/s. With one relaxation time, the current's spin polarisation is 34%, in favour of the majority spin.", "The remaining notes are on the crystal's structure and ground state.", "The magnetic order is undecided, since the lowest states are too close to rank with confidence. The spin density's absolute value adds up to 0.62 μB per formula unit, and the moments within atomic spheres, without their signs, to 0.15. Before it's relaxed, this state lies 1.7 meV per atom below the one without spin, and 1.8 on a finer k-mesh. DFT often gives a metal weak moments that the real one lacks, so this one's may not be real.", "The lowest antiferromagnetic state lies 0.3 meV per atom above this one, with the full k-points and before either is relaxed.", "The energy above the hull has no value, since the competing phases weren't searched for spins that no one atom holds, which could lower them too."]}, "run_times": {"this_property": ["r²SCAN+rVV10 single point with band energies, 5 runs (6 atoms, 512 k-points, spin-polarised): from 1.7 min (bands at 312 k-points) to 3.2 min (bands at 126 k-points) on 4 vCPUs (Intel Xeon), summing to 12 min.", "BoltzTraP2, band interpolation and Boltzmann transport, 3 runs (6 atoms, 10 bands): from 4 s (60 irreducible k-points) to 7 s (126 irreducible k-points) on 4 vCPUs (AMD EPYC), summing to 17 s.", "Together these used 49 vCPU-minutes."]}}